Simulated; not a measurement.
{"formula": "TaMnNi2", "space_group": "P4/mmm", "property": "Bader charges", "method": {"name": "r²SCAN, with Bader's analysis of the density", "program": "our DFT code", "known_error": "In our tests on over 100 crystals, our DFT code's and VASP's mean charges of an element differed by 0.01 e in the median, and by about 0.3 e at most, in perchlorates, where our DFT code's match a calculation with all the electrons."}, "notes": ["A Bader charge is not an oxidation state: in a salt it's usually smaller, and in an alloy it also counts how the atoms share the space.", "Our own script averages the atoms' charges, and gives any maximum of the density on a bond between two like atoms of a non-metal or metalloid to those atoms.", "Electrons between the atoms, as in an electride, count as an atom's unless the density has a maximum there.", "The values leave out spin–orbit coupling.", "The remaining notes are on the crystal's structure and ground state.", "r²SCAN can give a metal moments that are too large, or that the real one lacks, and can choose the wrong order."], "structure": {"cell": {"a": 3.648, "c": 3.755}, "sites": [["Ta", "1a", 0, 0, 0], ["Mn", "1c", 0.5, 0.5, 0], ["Ni", "2e", 0, 0.5, 0.5]], "relaxed_in": "r²SCAN", "starting_structure": "a calculated one from the Alexandria database"}, "values": {"mean_charges_e": {"Ta": 1.06, "Mn": 0.15, "Ni": -0.6}, "mean_basin_volumes_Å3": {"Ta": 13.3, "Mn": 11.3, "Ni": 12.7}}, "ground_state": {"method": "r²SCAN", "program": "our DFT code", "energy_above_hull_meV_per_atom": 101, "magnetic_order": "ferromagnetic"}, "run_times": {"this_property": ["Our DFT code, r²SCAN single point with Bader charges (4 atoms, 4,056 k-points, spin-polarised): 76 s on 4 vCPUs (AMD EPYC)."]}}